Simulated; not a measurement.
{"formula": "Tl2PbPu3O12", "space_group": "C2", "property": "relaxed structure and formation energy", "method": {"name": "r²SCAN", "program": "dft", "known_error": "On compounds of Pa to Cm in our tests, with or without rVV10, it missed over 50 measured formation enthalpies by 0.07 to 0.08 eV per atom and 147 volumes by 2.2% on average."}, "notes": ["A learned potential took the relaxation's first steps, and DFT finished it. No distortion of lower symmetry was looked for, except any that an order of spins or orbitals brings, so the crystal may be unstable against one.", "The values with spin–orbit coupling rest on a further run, with no atom moved and the spins started along c. All the others leave it out. With Pa to Cm we haven't tested the coupling's effect on the formation energy against measurement, and it can differ much between functionals and between programs.", "The hull is built from a list of measured and predicted phases of these elements, in the same method. Most of those were relaxed by a learned potential and then loosely by DFT, which in a few left the potential's cell as it was.", "In our tests the cohesive energies of Th to Cm missed by up to 1 eV per atom.", "Without spin–orbit coupling, which lowers free atoms of Tl, Pb, Bi and Po, the cohesive energy is too high.", "The density takes Pu's mass number as 244.", "A label such as Pu1 counts that element's sites, in the structure's order.", "The formation energy is relative to hcp Tl, fcc Pb, distorted δ-Pu (not its usual form, antiferromagnetic in r²SCAN, unlike the real metal) and O₂ molecules.", "Our list of phases has no other structure of this formula, so none was compared.", "A partly filled 5f shell has several states in r²SCAN, and a calculation can end in one that is up to 0.1 eV per atom above the lowest, with another gap and another ranking of the magnetic orders. An order of the 5f electrons can distort a crystal far more here than it really does: in our tests it strained a cubic one by 3.5%.", "The moments on plutonium are the spins alone, without the orbital moment, which opposes the spin and is usually as large or larger. The real moments on plutonium, and their order, may be quite different, or they may vanish.", "Plutonium has no stable isotope, so this crystal is radioactive.", "Its gap is called direct or indirect in the zone of the magnetic cell, which is twice as large as the crystal's primitive cell and folds its bands. r²SCAN puts the filled 5f levels of plutonium too high and the empty ones too low, so the real gap may be much wider than r²SCAN's, as it was by 1.5 to 2 eV in our tests of three dioxides.", "Its band edges weren't searched for again with spin–orbit coupling, so its gap with that may be too wide. Its two gaps alone don't show whether spin–orbit coupling has inverted the bands.", "With spin–orbit coupling a gap in r²SCAN is usually too narrow, unless the bands are inverted, so it needn't be nearer the real one than the gap without.", "r²SCAN can choose the wrong magnetic order, or give one to a crystal that really has none."], "caution": "Some of these results are doubtful; see the notes after them.", "structure": {"cell": {"a": 11.775, "b": 8.044, "c": 7.236, "beta": 117.42}, "sites": [["Tl", "4c", 0.1, 0, 0.3788], ["Pb", "2a", 0, 0.4727, 0], ["Pu", "2b", 0, 0.507, 0.5], ["Pu", "4c", 0.2483, 0.7559, 0.9978], ["O", "4c", 0.0771, 0.3189, 0.7545], ["O", "4c", 0.0784, 0.6994, 0.7458], ["O", "4c", 0.1368, 0.5062, 0.4518], ["O", "4c", 0.1602, 0.2128, 0.1462], ["O", "4c", 0.1615, 0.8023, 0.1437], ["O", "4c", 0.2365, 0.0062, 0.8957]], "relaxed_in": "r²SCAN", "before_relaxation": {"source": "a calculated one from the Alexandria database", "space_group": "R-3m", "cell": {"a": 8.085, "c": 16.729}, "sites": [["Tl", "6c", 0, 0, 0.3878], ["Pb", "3a", 0, 0, 0], ["Pu", "9d", 0.5, 0, 0.5], ["O", "18h", 0.1225, 0.8775, 0.145], ["O", "18h", 0.1432, 0.8568, 0.7236]]}}, "values": {"formation_energy_eV_per_atom": -2.061, "energy_above_hull_meV_per_atom": 109, "cohesive_energy_eV_per_atom": 4.88, "band_gap_eV": 1.08, "gap_is_direct": false, "least_direct_gap_eV": 1.17, "density_g_per_cm3": 8.41, "volume_Å3_per_atom": 16.9, "magnetic_order": "antiferromagnetic", "kind_of_order_is_decided_in_this_method": false, "net_moment_μB_per_formula_unit": 0.0, "formation_energy_with_spin_orbit_eV_per_atom": -2.105, "band_gap_with_spin_orbit_eV": 0.77, "dimensions_of_bonding": 3, "is_polar": true, "nearest_neighbours_Å": {"Pu–O": 1.8, "Pb–O": 2.64, "Tl–O": 2.66}, "neighbours": {"Tl": "5 O at 2.66 to 3.16 Å [1 more O at 3.32 Å]", "Pb": "12 O at 2.64 to 3.15 Å [distorted PbO₁₂ icosahedron]", "Pu1": "6 O (2 at 1.80, 2 at 2.21 and 2 at 2.23 Å, the nearest two 180° apart) [PuO₆ octahedron, uneven bonds, angles 84 to 96°]", "Pu2": "6 O at 1.82 to 2.13 Å [PuO₆ octahedron, uneven bonds, angles 86 to 93°]", "O1": "2 Pu at 2.07 and 2.23 Å (138° apart), 1 Pb at 2.64 Å and 1 Tl at 3.16 Å", "O2": "2 Pu at 2.04 and 2.21 Å (138° apart), 1 Pb at 3.02 Å and 1 Tl at 3.05 Å", "O3 and O4": "1 Pu at 1.80 to 1.84 Å, 1 Tl at 2.71 to 2.76 Å and 1 Pb at 2.68 to 2.92 Å", "O5": "1 Pu at 1.82 Å, 1 Tl at 2.66 Å and 1 Pb at 3.15 Å", "O6": "2 Pu at 2.13 Å (142° apart) and 1 Pb at 2.85 Å"}, "shortest_distances_of_other_pairs_Å": {"Pb–Pu": 3.43, "Tl–Tl": 3.52, "Pu–Pu": 3.98}, "lowest_mixture_of_other_formulas": [{"formula": "PuO2", "space_group": "Fm-3m", "share_of_atoms": 0.5, "formation_energy_eV_per_atom": -3.581, "structure_is_from": "the Materials Project"}, {"formula": "Tl2O3", "space_group": "Ia-3", "share_of_atoms": 0.278, "formation_energy_eV_per_atom": -0.783, "structure_is_from": "the Materials Project"}, {"formula": "PbO2", "space_group": "P4_2/mnm", "share_of_atoms": 0.167, "formation_energy_eV_per_atom": -0.964, "structure_is_from": "the Materials Project"}, {"formula": "O2", "space_group": "C2/m", "share_of_atoms": 0.056, "formation_energy_eV_per_atom": -0.028, "structure_is_from": "the Materials Project"}], "energy_above_that_mixture_meV_per_atom": 109}, "notes_on_the_results": {"notes": ["The lowest orders lie so close that the rougher and the final runs rank them differently, so the kind of order isn't decided.", "The crystal's relaxation began in space group R-3m with 18 atoms in the primitive cell, and didn't keep that symmetry.", "Through its 5 O, Tl shares edges with 2 Pb, and corners with 1 Pb and 7 Pu. Through its 12 O, Pb shares faces with 6 Pu, edges with 4 Tl, and corners with 2 Tl. Through its 6 O, Pu1 shares faces with 2 Pb, and corners with 6 Tl and 4 Pu (Pu–O–Pu 138°). Through its 6 O, Pu2 shares faces with 2 Pb, and corners with 4 Tl and 4 Pu (Pu–O–Pu 138 to 142°).", "Against the structure on which the magnetic orders were first compared, the lowest one's relaxation strains the crystal by up to 1.4% and shifts atoms by up to 0.26 Å."]}, "run_times": {"relaxation_and_ground_state": ["The learned potential PET-OMat, first guess at the structure, which DFT may not use (18 atoms): 10 s on 4 vCPUs (Intel Xeon).", "r²SCAN single point, 3 runs (18 atoms): from 23 s (4×4×4 k-mesh, light settings) to 47 s (50 k-points, spin-polarised) on 4 vCPUs (Intel Xeon), summing to 1.9 min.", "r²SCAN single point, 16 runs (spin-polarised): from 10 s to 2.1 min (both of those: 36 atoms, 32 k-points, light settings) on 16 vCPUs, summing to 17 min.", "r²SCAN relaxation, 5 runs (spin-polarised): from 84 s (18 atoms, 7×7×7 k-mesh, 2 steps) to 8.7 min (36 atoms, 36 k-points, 29 steps) on 16 vCPUs, summing to 21 min.", "r²SCAN single point with band energies, 3 runs (36 atoms, spin-polarised): from 43 s (12 k-points, bands at 13 k-points) to 5.3 min (60 k-points, bands at 27 k-points) on 16 vCPUs, summing to 9.0 min.", "r²SCAN+SOC single point with band energies (36 atoms, 12 k-points, bands at 13 k-points): 6.3 min on 16 vCPUs (AMD EPYC).", "Together these used 14 vCPU-hours."]}}